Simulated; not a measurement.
{"formula": "Mg2P2O7", "space_group": "C2/m", "property": "infrared spectrum", "method": {"name": "r²SCAN, from the harmonic vibrations at Γ and the Born charges", "program": "dft", "known_error": "In our tests of r²SCAN on 200 measured infrared and Raman lines of 41 crystals, half of the frequencies were within 1.6% and nine in ten within 7%, soft ones worst, but no intensity was compared with a measurement."}, "notes": ["By symmetry, the optical modes are 8Ag + 7Bg, seen in Raman spectra alone; and 6Au + 9Bu, seen in infrared spectra alone.", "The lines are at their harmonic, transverse frequencies. Stability away from Γ wasn't calculated. Intensities are areas, averaged over directions and for a mole of the formula as it's written. A relative one has the largest as 100, and is null where symmetry forbids the line. Brackets give the direction of the field that is absorbed. Only the main shares of the kinetic energy are given. A line with no motion named may still stretch bonds.", "The remaining notes are on the crystal's structure and ground state.", "The gap in r²SCAN is typically 20 to 30% too narrow, by our tests."], "caution": "Some of these results are doubtful; see the notes after them.", "values": {"infrared_active_lines": 15, "strongest_line_cm-1": 1080, "its_intensity_km_per_mol": 1603, "total_intensity_km_per_mol": 8278, "highest_polar_longitudinal_frequency_cm-1": 1244, "lines": [{"frequency_cm-1": 68, "symmetry": "Au (∥ b)", "relative_intensity": 1, "raman_active": false, "kinetic_energy": "O 94%", "motion": "bends P₂O₇ groups"}, {"frequency_cm-1": 145, "symmetry": "Bu (⊥ b)", "relative_intensity": 2, "raman_active": false, "kinetic_energy": "O 87%", "motion": "bends P₂O₇ groups"}, {"frequency_cm-1": 196, "symmetry": "Bg", "relative_intensity": null, "raman_active": true, "kinetic_energy": "Mg 91%", "motion": "stretches Mg–O"}, {"frequency_cm-1": 206, "symmetry": "Bu (⊥ b)", "relative_intensity": 36, "raman_active": false, "kinetic_energy": "Mg 70%, O 26%", "motion": "stretches Mg–O"}, {"frequency_cm-1": 214, "symmetry": "Bg", "relative_intensity": null, "raman_active": true, "kinetic_energy": "O 70%, P 19%", "motion": "turns P₂O₇ groups"}, {"frequency_cm-1": 248, "symmetry": "Au (∥ b)", "relative_intensity": 4, "raman_active": false, "kinetic_energy": "O 95%", "motion": "bends P₂O₇ groups"}, {"frequency_cm-1": 248, "symmetry": "Bg", "relative_intensity": null, "raman_active": true, "kinetic_energy": "O 49%, Mg 45%"}, {"frequency_cm-1": 253, "symmetry": "Ag", "relative_intensity": null, "raman_active": true, "kinetic_energy": "O 56%, P 25%, Mg 19%", "motion": "turns P₂O₇ groups"}, {"frequency_cm-1": 358, "symmetry": "Bu (⊥ b)", "relative_intensity": 40, "raman_active": false, "kinetic_energy": "Mg 63%, O 31%", "motion": "stretches Mg–O"}, {"frequency_cm-1": 371, "symmetry": "Ag", "relative_intensity": null, "raman_active": true, "kinetic_energy": "Mg 60%, O 35%", "motion": "stretches Mg–O"}, {"frequency_cm-1": 383, "symmetry": "Bg", "relative_intensity": null, "raman_active": true, "kinetic_energy": "O 86%", "motion": "bends P₂O₇ groups"}, {"frequency_cm-1": 397, "symmetry": "Ag", "relative_intensity": null, "raman_active": true, "kinetic_energy": "O 84%", "motion": "bends P₂O₇ groups"}, {"frequency_cm-1": 397, "symmetry": "Au (∥ b)", "relative_intensity": 31, "raman_active": false, "kinetic_energy": "Mg 66%, O 28%", "motion": "stretches Mg–O"}, {"frequency_cm-1": 414, "symmetry": "Bg", "relative_intensity": null, "raman_active": true, "kinetic_energy": "O 53%, Mg 43%", "motion": "stretches Mg–O"}, {"frequency_cm-1": 432, "symmetry": "Ag", "relative_intensity": null, "raman_active": true, "kinetic_energy": "O 83%", "motion": "bends P₂O₇ groups"}, {"frequency_cm-1": 435, "symmetry": "Bu (⊥ b)", "relative_intensity": 16, "raman_active": false, "kinetic_energy": "O 90%", "motion": "bends P₂O₇ groups"}, {"frequency_cm-1": 481, "symmetry": "Au (∥ b)", "relative_intensity": 0, "raman_active": false, "kinetic_energy": "O 94%", "motion": "bends P₂O₇ groups"}, {"frequency_cm-1": 524, "symmetry": "Bu (⊥ b)", "relative_intensity": 61, "raman_active": false, "kinetic_energy": "O 66%, P 33%", "motion": "bends P₂O₇ groups"}, {"frequency_cm-1": 536, "symmetry": "Bu (⊥ b)", "relative_intensity": 7, "raman_active": false, "kinetic_energy": "O 60%, P 29%", "motion": "bends P₂O₇ groups"}, {"frequency_cm-1": 551, "symmetry": "Ag", "relative_intensity": null, "raman_active": true, "kinetic_energy": "O 60%, P 33%", "motion": "bends P₂O₇ groups"}, {"frequency_cm-1": 571, "symmetry": "Bg", "relative_intensity": null, "raman_active": true, "kinetic_energy": "O 76%, P 21%", "motion": "bends P₂O₇ groups"}, {"frequency_cm-1": 572, "symmetry": "Au (∥ b)", "relative_intensity": 13, "raman_active": false, "kinetic_energy": "O 82%, P 18%", "motion": "bends P₂O₇ groups"}, {"frequency_cm-1": 727, "symmetry": "Ag", "relative_intensity": null, "raman_active": true, "kinetic_energy": "P 61%, O 39%", "motion": "stretches P–O symmetrically"}, {"frequency_cm-1": 951, "symmetry": "Bu (⊥ b)", "relative_intensity": 48, "raman_active": false, "kinetic_energy": "O 89%", "motion": "stretches P–O"}, {"frequency_cm-1": 1050, "symmetry": "Ag", "relative_intensity": null, "raman_active": true, "kinetic_energy": "O 82%, P 18%", "motion": "stretches P–O symmetrically"}, {"frequency_cm-1": 1080, "symmetry": "Au (∥ b)", "relative_intensity": 100, "raman_active": false, "kinetic_energy": "O 57%, P 43%", "motion": "stretches P–O antisymmetrically"}, {"frequency_cm-1": 1095, "symmetry": "Bu (⊥ b)", "relative_intensity": 97, "raman_active": false, "kinetic_energy": "O 61%, P 39%", "motion": "stretches P–O antisymmetrically"}, {"frequency_cm-1": 1122, "symmetry": "Ag", "relative_intensity": null, "raman_active": true, "kinetic_energy": "O 61%, P 39%", "motion": "stretches P–O antisymmetrically"}, {"frequency_cm-1": 1135, "symmetry": "Bg", "relative_intensity": null, "raman_active": true, "kinetic_energy": "O 58%, P 42%", "motion": "stretches P–O antisymmetrically"}, {"frequency_cm-1": 1142, "symmetry": "Bu (⊥ b)", "relative_intensity": 59, "raman_active": false, "kinetic_energy": "O 89%", "motion": "stretches P–O antisymmetrically"}]}, "structure": {"cell": {"a": 6.462, "b": 8.288, "c": 4.507, "beta": 103.66}, "sites": [["Mg", "4g", 0, 0.3121, 0], ["P", "4i", 0.2198, 0, 0.4065], ["O", "2c", 0, 0, 0.5], ["O", "4i", 0.3811, 0, 0.7131], ["O", "8j", 0.2264, 0.1524, 0.2203]], "relaxed_in": "r²SCAN", "starting_structure": "a calculated one from the Materials Project"}, "ground_state": {"method": "r²SCAN", "program": "dft", "energy_above_hull_meV_per_atom": 0, "magnetic_order": "none"}, "notes_on_the_results": {"notes": ["The second strongest line, at 1095 cm⁻¹, is 97% as strong as the strongest, so a small error could make them change places.", "The Born charges, as means over directions and each element's atoms, are 2.23 for Mg, 3.74 for P and −1.71 for O."]}, "run_times": {"this_property": ["r²SCAN DFPT Γ-point phonons, permittivity and Born charges with their ground state (11 atoms, 80 k-points, 80-point k-mesh for the density and further k-points of its own for the field's response): 13 s on 16 vCPUs (AMD EPYC)."]}}